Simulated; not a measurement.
{"formula": "Ba2CaV2Si4O14", "space_group": "P1", "property": "Bader charges", "method": {"name": "r²SCAN+U (U = 1 eV on V), with Bader's analysis of the density", "program": "our DFT code", "known_error": "In our tests on over 100 crystals, our DFT code's and VASP's mean charges of an element differed by 0.01 e in the median, and by about 0.3 e at most, in perchlorates, where our DFT code's match a calculation with all the electrons."}, "notes": ["Sites are numbered by element in the order of the structure's list, and are given only where an element's atoms differ by 0.05 e or more.", "A Bader charge is not an oxidation state: in a salt it's usually smaller, and in an alloy it also counts how the atoms share the space.", "Our own script averages the atoms' charges, and gives any maximum of the density on a bond between two like atoms of a non-metal or metalloid to those atoms.", "The remaining notes are on the crystal's structure and ground state.", "In our tests on oxides, the gap in r²SCAN with a U missed measured ones by 0.5 eV on average, and was about as often too wide as too narrow.", "r²SCAN+U can choose the wrong magnetic order, or give one to a crystal that really has none."], "values": {"mean_charges_e": {"Ba": 1.66, "Ca": 1.61, "V": 1.9, "Si": 3.32, "O": -1.57}, "charges_of_unlike_sites_e": {"O1": -1.54, "O2": -1.3, "O3": -1.29, "O4": -1.54, "O5": -1.62, "O6": -1.6, "O7": -1.56, "O8": -1.7, "O9": -1.71, "O10": -1.71, "O11": -1.56, "O12": -1.71, "O13": -1.59, "O14": -1.61}, "mean_basin_volumes_Å3": {"Ba": 24.7, "Ca": 12.2, "V": 9.0, "Si": 2.8, "O": 16.1}}, "structure": {"cell": {"a": 5.82, "b": 7.223, "c": 8.025, "alpha": 89.93, "beta": 105.9, "gamma": 102.42}, "sites": [["Ba", "1a", 0, 0, 0], ["Ba", "1a", 0.3619, 0.4824, 0.8616], ["Ca", "1a", 0.1858, 0.2658, 0.4064], ["V", "1a", 0.0326, 0.6358, 0.2603], ["V", "1a", 0.2806, 0.8626, 0.5765], ["Si", "1a", 0.5536, 0.7885, 0.2105], ["Si", "1a", 0.6406, 0.2251, 0.2372], ["Si", "1a", 0.7091, 0.2696, 0.6352], ["Si", "1a", 0.7448, 0.7219, 0.6166], ["O", "1a", 0.0336, 0.8132, 0.7016], ["O", "1a", 0.148, 0.9242, 0.3529], ["O", "1a", 0.1647, 0.578, 0.4841], ["O", "1a", 0.2676, 0.6873, 0.1257], ["O", "1a", 0.3864, 0.2895, 0.1834], ["O", "1a", 0.4413, 0.1592, 0.6498], ["O", "1a", 0.5912, 0.8057, 0.7275], ["O", "1a", 0.5966, 0.0074, 0.1516], ["O", "1a", 0.6426, 0.7794, 0.4187], ["O", "1a", 0.6728, 0.4912, 0.6211], ["O", "1a", 0.7202, 0.6886, 0.1242], ["O", "1a", 0.7478, 0.2077, 0.4485], ["O", "1a", 0.8724, 0.3451, 0.1809], ["O", "1a", 0.9452, 0.2565, 0.7848]], "relaxed_in": "r²SCAN+U (U = 1 eV on V)", "starting_structure": "a calculated one from the Alexandria database"}, "ground_state": {"method": "r²SCAN+U", "program": "our DFT code", "energy_above_hull_meV_per_atom": 96, "magnetic_order": "ferrimagnetic"}, "notes_on_the_results": {"notes": ["The remaining notes are on the crystal's structure and ground state.", "Its opposed V moments are equal, as in an antiferromagnet, and it counts as ferrimagnetic only because no symmetry relates their sites."]}, "run_times": {"this_property": ["Our DFT code, r²SCAN+U single point with Bader charges (23 atoms, 144 k-points, spin-polarised): 4.2 min on 16 vCPUs (Intel Xeon)."]}}